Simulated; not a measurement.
{"material": "amorphous Al₀.₅Dy₀.₅O₁.₀₉N₀.₂₇ on 4H-SiC", "family": "amorphous insulators on GaN and silicon carbide", "design": {"channel": "4H-SiC", "host": "Al", "guest": "Dy", "share": 0.5, "nitrogen": 0.2}, "what": "one cell of amorphous Al₀.₅Dy₀.₅O₁.₀₉N₀.₂₇", "formula": "Al23Dy23N12O51", "method": "Quenched from the melt with the learned potential PET-MAD, which also gave the vibrations, and relaxed with its cell in r²SCAN (our DFT code). The gap with vibrations is from one snapshot, so its difference from the gap at rest is noisy. A gap is at Γ. It passes over one filled level for every 20 anions, and up to as many empty ones that are spread over fewer than ten atoms. The optical permittivity is from r²SCAN in VASP.", "check_against_measurements": {"summary": "Barriers for holes were compared with 18 photoemission values from three groups, mostly of simple oxides on GaN. A change of insulator within one group's values was 0.63 eV off, against 1.03 eV for predicting no change, but among the metal oxides alone it was hardly better than predicting no change. Barriers for electrons failed the same check (1.6 eV off, no better than no change), and oxynitrides, the interface's own dipole and the other properties are unchecked.", "properties": {"barrier for holes": {"bar": "missed, with an error in a change of 0.63 eV, where 0.5 was allowed and predicting no change gives 1.03", "least_change_taken_as_resolved": "0.65 eV"}}, "failed": {"barrier for electrons": "an error in a change of 1.63 eV, against a bar of 0.50 and 1.60 for predicting no change"}}, "known_limit": "Against 12 measured cases on GaN and SiC, ten of this method's conduction edges were within about 0.8 eV, as often high as low. MgO's was about 3 eV too low, and that of an oxide of Al and Ti 1.5 eV too high. So a change in the barrier for electrons between insulators was no better than predicting none. Where our DFT code holds a lanthanide's 4f shell in the core, it uses pslibrary's PAW files with an added f projector. That projector was set by agreement with VASP, so a repeat in VASP isn't wholly independent.", "caveats": ["The learned potential treated Dy as Y. DFT has Dy with its 4f shell in the core, so the edges leave out any 4f levels.", "By our own rule, a cell is partly crystallised if its cations' strongest Bragg peak is over half a perfect crystal's. Glassy ones have 0.15 to 0.4 of it, and some lie between.", "The hybrid's gaps of these glasses can miss those of real films by about 2 eV either way. Silica's is 9.9 eV against a measured 8.9 (Afanas'ev and Stesmans, 2000), and MgO's barriers on GaN are 2.3 eV for holes and 0.1 for electrons, against a measured 1.2 and 2.8 (Supardan and colleagues, 2019)."], "quench_ps": 13.8, "partly_crystallised": false, "density_g_cm3": 6.159, "optical_permittivity_zz": 3.708, "gap_ev": {"r2scan": 3.44, "hse06": 4.27, "dielectric_dependent_pbe0": 5.157, "dielectric_dependent_pbe0_with_vibrations": 4.946}, "cations": {"Al": {"anions_around": 4.174, "median_bond_angstrom": 1.805}, "Dy": {"anions_around": 6.783, "median_bond_angstrom": 2.348}}, "largest_force_left_ev_angstrom": 0.054, "structure_from_learned_potential": {"lattice_angstrom": [[11.367, 0.0, 0.0], [0.0, 11.367, 0.0], [0.0, 0.0, 11.367]], "sites_fractional": [["Al", 0.9554, 0.1526, 0.2853], ["N", 0.8153, 0.5333, 0.1131], ["N", 0.221, 0.2943, 0.1407], ["Al", 0.5935, 0.2244, 0.0341], ["O", 0.2311, 0.8728, 0.2567], ["N", 0.9528, 0.2741, 0.1836], ["O", 0.1474, 0.8845, 0.6045], ["O", 0.321, 0.6818, 0.6105], ["Dy", 0.7214, 0.3511, 0.7391], ["O", 0.2022, 0.4736, 0.3417], ["Dy", 0.9733, 0.619, 0.0447], ["O", 0.6078, 0.1049, 0.13], ["O", 0.0826, 0.0645, 0.2716], ["N", 0.2737, 0.8777, 0.8258], ["O", 0.8557, 0.0547, 0.2071], ["Al", 0.7026, 0.0471, 0.2424], ["Dy", 0.7107, 0.0208, 0.7964], ["O", 0.127, 0.6663, 0.7416], ["Al", 0.7182, 0.6619, 0.1397], ["Al", 0.1527, 0.8217, 0.7467], ["O", 0.0851, 0.0918, 0.6711], ["Al", 0.6486, 0.8182, 0.3433], ["Al", 0.2653, 0.908, 0.9819], ["Dy", 0.9205, 0.8828, 0.5857], ["Dy", 0.4704, 0.9546, 0.1865], ["O", 0.2143, 0.27, 0.8134], ["O", 0.8629, 0.7765, 0.1239], ["O", 0.3902, 0.8454, 0.0567], ["Dy", 0.1744, 0.8026, 0.4354], ["Dy", 0.4086, 0.1378, 0.8332], ["O", 0.5491, 0.6785, 0.5253], ["O", 0.008, 0.237, 0.9553], ["O", 0.6724, 0.4526, 0.3637], ["Al", 0.0749, 0.5651, 0.3583], ["Al", 0.3217, 0.1807, 0.0912], ["O", 0.5022, 0.8705, 0.3841], ["Dy", 0.2931, 0.4543, 0.0553], ["O", 0.9965, 0.8636, 0.4037], ["N", 0.666, 0.8949, 0.2033], ["O", 0.0942, 0.6797, 0.2432], ["Dy", 0.9808, 0.2202, 0.5764], ["Al", 0.0723, 0.3124, 0.0864], ["O", 0.879, 0.1864, 0.4159], ["O", 0.7466, 0.8195, 0.4665], ["Al", 0.7507, 0.8716, 0.062], ["Al", 0.4207, 0.7575, 0.4951], ["Dy", 0.8319, 0.4034, 0.2613], ["Dy", 0.4753, 0.5689, 0.6854], ["O", 0.7982, 0.9887, 0.9734], ["Al", 0.4893, 0.3942, 0.8845], ["N", 0.9165, 0.5877, 0.8608], ["O", 0.1577, 0.45, 0.6658], ["Dy", 0.5548, 0.3715, 0.493], ["Al", 0.9724, 0.6886, 0.7534], ["Al", 0.2293, 0.0238, 0.2951], ["O", 0.5172, 0.9786, 0.8152], ["Al", 0.2053, 0.033, 0.5927], ["O", 0.141, 0.8281, 0.0536], ["O", 0.3072, 0.6328, 0.1076], ["O", 0.416, 0.2421, 0.4691], ["O", 0.4429, 0.4633, 0.3208], ["O", 0.4274, 0.8794, 0.6019], ["N", 0.6692, 0.5155, 0.6404], ["O", 0.4712, 0.3302, 0.7405], ["O", 0.9989, 0.8436, 0.7736], ["N", 0.5738, 0.5583, 0.1177], ["O", 0.6783, 0.1935, 0.8977], ["N", 0.3531, 0.1074, 0.2402], ["O", 0.6918, 0.2611, 0.5693], ["O", 0.7042, 0.3163, 0.0984], ["O", 0.3732, 0.4704, 0.5398], ["Dy", 0.6225, 0.8404, 0.6118], ["O", 0.3375, 0.6907, 0.3807], ["Dy", 0.7676, 0.6051, 0.4908], ["Dy", 0.2865, 0.3078, 0.6306], ["Dy", 0.2708, 0.2844, 0.3383], ["O", 0.7467, 0.8382, 0.7485], ["O", 0.9141, 0.3249, 0.7233], ["Dy", 0.0488, 0.4166, 0.8209], ["Dy", 0.4733, 0.6764, 0.9914], ["O", 0.6203, 0.0346, 0.6001], ["O", 0.8435, 0.0623, 0.6167], ["O", 0.5098, 0.7333, 0.7886], ["O", 0.0939, 0.4584, 0.0172], ["O", 0.2575, 0.0039, 0.4477], ["O", 0.6666, 0.6688, 0.2974], ["O", 0.6534, 0.0909, 0.3805], ["Al", 0.684, 0.4632, 0.0414], ["Al", 0.4188, 0.8641, 0.7623], ["O", 0.8862, 0.6859, 0.6244], ["N", 0.6367, 0.4675, 0.8879], ["Dy", 0.4601, 0.055, 0.4879], ["N", 0.4452, 0.2755, 0.9967], ["Al", 0.1924, 0.5925, 0.6219], ["O", 0.3295, 0.1043, 0.6552], ["Al", 0.3328, 0.5373, 0.4002], ["Al", 0.7329, 0.1205, 0.5149], ["Dy", 0.7301, 0.6428, 0.8148], ["Al", 0.2207, 0.7449, 0.1631], ["N", 0.2776, 0.0709, 0.9806], ["O", 0.158, 0.2449, 0.4905], ["O", 0.3906, 0.5164, 0.8926], ["O", 0.9281, 0.5212, 0.3755], ["Al", 0.5714, 0.5351, 0.2733], ["Dy", 0.1236, 0.1167, 0.859], ["O", 0.6746, 0.7447, 0.0023], ["Dy", 0.8419, 0.1747, 0.0381], ["Dy", 0.9983, 0.8838, 0.2186], ["O", 0.1169, 0.6299, 0.4925]]}, "structure_after_r2scan": {"lattice_angstrom": [[11.141, -0.21, 0.063], [-0.21, 11.533, 0.146], [0.063, 0.146, 11.214]], "sites_fractional": [["Al", 0.9543, 0.1539, 0.2878], ["N", 0.8109, 0.5453, 0.1074], ["N", 0.2231, 0.2927, 0.1415], ["Al", 0.5946, 0.2322, 0.0299], ["O", 0.2263, 0.88, 0.2638], ["N", 0.9475, 0.2809, 0.191], ["O", 0.1551, 0.8706, 0.623], ["O", 0.324, 0.6746, 0.6046], ["Dy", 0.7432, 0.3686, 0.7464], ["O", 0.1865, 0.4725, 0.3444], ["Dy", 0.9793, 0.6234, 0.0324], ["O", 0.6136, 0.1133, 0.1259], ["O", 0.0787, 0.0653, 0.2723], ["N", 0.29, 0.8411, 0.8428], ["O", 0.8554, 0.0578, 0.2059], ["Al", 0.7008, 0.0492, 0.2414], ["Dy", 0.7127, 0.0341, 0.79], ["O", 0.13, 0.6426, 0.7464], ["Al", 0.7163, 0.67, 0.1309], ["Al", 0.1619, 0.7959, 0.7626], ["O", 0.0776, 0.0702, 0.6792], ["Al", 0.6424, 0.8163, 0.3324], ["Al", 0.2626, 0.9042, 0.9858], ["Dy", 0.9323, 0.8884, 0.6137], ["Dy", 0.4642, 0.9602, 0.1886], ["O", 0.2173, 0.2612, 0.8097], ["O", 0.8584, 0.7821, 0.1236], ["O", 0.3759, 0.8403, 0.0776], ["Dy", 0.1742, 0.7999, 0.4437], ["Dy", 0.4166, 0.1393, 0.8326], ["O", 0.5564, 0.6852, 0.5229], ["O", 0.0146, 0.2418, 0.9631], ["O", 0.6531, 0.4504, 0.3522], ["Al", 0.0662, 0.5679, 0.3616], ["Al", 0.3208, 0.1814, 0.0905], ["O", 0.4985, 0.8716, 0.3804], ["Dy", 0.3194, 0.4583, 0.0836], ["O", 1.0, 0.866, 0.4218], ["N", 0.6602, 0.9015, 0.195], ["O", 0.0924, 0.6896, 0.2565], ["Dy", 0.9838, 0.2126, 0.584], ["Al", 0.0734, 0.3215, 0.0943], ["O", 0.8792, 0.1762, 0.423], ["O", 0.7472, 0.8235, 0.4493], ["Al", 0.7529, 0.8801, 0.0566], ["Al", 0.4235, 0.7551, 0.4911], ["Dy", 0.8221, 0.4107, 0.2528], ["Dy", 0.4816, 0.5663, 0.6767], ["O", 0.8051, 0.9993, 0.9669], ["Al", 0.4826, 0.3976, 0.8792], ["N", 0.9063, 0.5651, 0.8554], ["O", 0.1685, 0.4398, 0.6609], ["Dy", 0.5726, 0.3634, 0.5087], ["Al", 0.9728, 0.6645, 0.7471], ["Al", 0.225, 0.0277, 0.3029], ["O", 0.5192, 0.9785, 0.8191], ["Al", 0.2054, 0.0203, 0.6047], ["O", 0.1318, 0.8305, 0.0603], ["O", 0.2915, 0.6362, 0.1024], ["O", 0.422, 0.241, 0.4729], ["O", 0.4134, 0.4631, 0.2831], ["O", 0.4296, 0.8761, 0.5998], ["N", 0.668, 0.5066, 0.6234], ["O", 0.4686, 0.3335, 0.7346], ["O", 0.0053, 0.8114, 0.7928], ["N", 0.562, 0.5612, 0.1026], ["O", 0.6773, 0.2021, 0.8915], ["N", 0.3542, 0.1125, 0.2452], ["O", 0.7137, 0.26, 0.5826], ["O", 0.705, 0.3287, 0.0888], ["O", 0.3833, 0.4686, 0.5231], ["Dy", 0.6316, 0.852, 0.5989], ["O", 0.3389, 0.688, 0.3734], ["Dy", 0.7619, 0.6154, 0.4807], ["Dy", 0.2926, 0.3024, 0.6263], ["Dy", 0.2776, 0.2871, 0.3383], ["O", 0.7552, 0.8542, 0.7407], ["O", 0.9315, 0.3146, 0.7345], ["Dy", 0.0673, 0.4122, 0.829], ["Dy", 0.4579, 0.6843, 0.9807], ["O", 0.6173, 0.0416, 0.5985], ["O", 0.8436, 0.0595, 0.623], ["O", 0.5221, 0.732, 0.7797], ["O", 0.0934, 0.4649, 0.0257], ["O", 0.2527, 0.0009, 0.4562], ["O", 0.6532, 0.6699, 0.2869], ["O", 0.6511, 0.0967, 0.3789], ["Al", 0.6796, 0.4739, 0.0308], ["Al", 0.4288, 0.8604, 0.761], ["O", 0.8739, 0.6896, 0.6292], ["N", 0.6319, 0.4774, 0.876], ["Dy", 0.4579, 0.0563, 0.483], ["N", 0.4446, 0.2767, 0.9952], ["Al", 0.1949, 0.5827, 0.6192], ["O", 0.3305, 0.0964, 0.6622], ["Al", 0.3257, 0.5359, 0.3893], ["Al", 0.7394, 0.124, 0.5135], ["Dy", 0.728, 0.6593, 0.8128], ["Al", 0.2252, 0.7532, 0.1679], ["N", 0.2797, 0.0656, 0.9792], ["O", 0.1593, 0.237, 0.4912], ["O", 0.3835, 0.5141, 0.8943], ["O", 0.9137, 0.5277, 0.374], ["Al", 0.5577, 0.5334, 0.2603], ["Dy", 0.1183, 0.1178, 0.868], ["O", 0.6736, 0.7544, 0.9939], ["Dy", 0.8398, 0.1806, 0.04], ["Dy", 0.9978, 0.8807, 0.229], ["O", 0.1072, 0.6257, 0.4997]]}, "run_times": ["r²SCAN and HSE06 on the channel's crystal in our DFT code (8 atoms): 8 s on 16 vCPUs (Intel Xeon).", "melt, quench and vibrations of the glass with PET-MAD, 6 runs (109 atoms): 1,668 to 1,944 s each on 4 vCPUs (AMD EPYC).", "r²SCAN relaxation of the glass in our DFT code, 6 runs (109 atoms): 128 to 731 s each on 16 vCPUs (AMD EPYC, Intel Xeon).", "levels of the glass in our DFT code, once with HSE06 and twice with dielectric-dependent PBE0, 6 runs (109 atoms): 187 to 543 s each on 16 vCPUs (AMD EPYC, Intel Xeon).", "melt and quench of the insulator on the channel with PET-MAD, 10 runs (283 atoms): 1,103 to 1,355 s each on 16 vCPUs (AMD EPYC).", "r²SCAN relaxation of the stack in our DFT code, 10 runs (379 atoms): 196 to 485 s each on 16 vCPUs (AMD EPYC, Intel Xeon)."]}